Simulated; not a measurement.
{"formula": "Pd4Pt15Ag", "space_group": "P4/mmm", "property": "relaxed structure and formation energy", "method": {"name": "r²SCAN", "program": "dft", "known_error": "On alloys and other crystals with few anions or none in our tests, it missed measured formation enthalpies by 0.05 eV per atom and volumes by 1.5% on average. Its competing phases and elements may have used any of our builds. Put on one zero, their energies agreed within 0.13 meV per atom in nine of ten, but about one magnetic run in fifty ended in another state."}, "notes": ["A learned potential took the relaxation's first steps, and DFT finished it. No distortion of lower symmetry was looked for, except any that an order of spins or orbitals brings, so the crystal may be unstable against one.", "The values with spin–orbit coupling rest on a further run, with no atom moved. All the others leave it out.", "The hull is built from a list of measured and predicted phases of these elements, in the same method. Most of those were relaxed by a learned potential and then loosely by DFT, which in a few left the potential's cell as it was.", "In our tests the cohesive energies of 22 transition metals missed by 0.4 eV per atom on average, and a compound carries its elements' errors in proportion.", "The states at the Fermi level are averaged over about 0.1 eV.", "A label such as Pd1 counts that element's sites, in the structure's order.", "The formation energy is relative to fcc Pd (ferromagnetic in r²SCAN, unlike the real metal; the moments lower that metal by about 10 meV per Pd atom), fcc Pt and fcc Ag.", "Our list of phases has no other structure of this formula, so none was compared."], "structure": {"cell": {"a": 3.932, "c": 19.731}, "sites": [["Pd", "2g", 0, 0, 0.202], ["Pd", "2g", 0, 0, 0.4007], ["Pt", "1c", 0.5, 0.5, 0], ["Pt", "2e", 0, 0.5, 0.5], ["Pt", "2h", 0.5, 0.5, 0.2011], ["Pt", "2h", 0.5, 0.5, 0.4007], ["Pt", "4i", 0, 0.5, 0.1017], ["Pt", "4i", 0, 0.5, 0.3012], ["Ag", "1a", 0, 0, 0]], "relaxed_in": "r²SCAN", "before_relaxation": {"source": "a calculated one from the Alexandria database", "space_group": "P4/mmm", "cell": {"a": 3.959, "c": 19.973}, "sites": [["Pd", "2g", 0, 0, 0.202], ["Pd", "2g", 0, 0, 0.4004], ["Pt", "1c", 0.5, 0.5, 0], ["Pt", "2e", 0, 0.5, 0.5], ["Pt", "2h", 0.5, 0.5, 0.2009], ["Pt", "2h", 0.5, 0.5, 0.4007], ["Pt", "4i", 0, 0.5, 0.1018], ["Pt", "4i", 0, 0.5, 0.3012], ["Ag", "1a", 0, 0, 0]]}}, "values": {"formation_energy_eV_per_atom": -0.022, "energy_above_hull_meV_per_atom": 11, "cohesive_energy_eV_per_atom": 5.25, "band_gap_eV": 0.0, "states_at_fermi_level_per_eV_per_atom": 1.6, "unenhanced_sommerfeld_coefficient_mJ_per_K2_per_mol_of_atoms": 3.78, "density_g_per_cm3": 18.84, "volume_Å3_per_atom": 15.25, "magnetic_order": "none", "formation_energy_with_spin_orbit_eV_per_atom": -0.023, "band_gap_with_spin_orbit_eV": 0.0, "states_at_fermi_level_with_spin_orbit_per_eV_per_atom": 1.5, "dimensions_of_bonding": 3, "is_polar": false, "nearest_neighbours_Å": {"Pd–Pt": 2.78, "Pt–Ag": 2.78, "Pt–Pt": 2.78}, "neighbours": {"Pd1 and Pd2": "12 Pt at 2.78 to 2.79 Å [cuboctahedron]", "Pt1": "4 Ag at 2.78 Å and 8 Pt at 2.81 Å [cuboctahedron]", "Pt2, Pt3, Pt4 and Pt6": "8 Pt at 2.78 to 2.79 Å and 4 Pd at 2.78 Å [cuboctahedron]", "Pt5": "8 Pt (6 at 2.78 and 2 at 2.81 Å), 2 Pd at 2.79 Å and 2 Ag at 2.81 Å [cuboctahedron]", "Ag": "12 Pt (4 at 2.78 and 8 at 2.81 Å) [cuboctahedron]"}, "shortest_distances_of_other_pairs_Å": {"Pd–Pd": 3.92, "Ag–Ag": 3.93, "Pd–Ag": 3.98}, "lowest_mixture_of_other_formulas": [{"formula": "PdPt3", "space_group": "Cmmm", "share_of_atoms": 0.8, "formation_energy_eV_per_atom": -0.03, "structure_is_from": "Alexandria"}, {"formula": "PtAg", "space_group": "R-3m", "share_of_atoms": 0.1, "formation_energy_eV_per_atom": -0.082, "structure_is_from": "the Materials Project"}, {"formula": "Pt", "share_of_atoms": 0.1}], "energy_above_that_mixture_meV_per_atom": 11}, "notes_on_the_results": {"notes": ["Weak moments appear on a coarse mesh of k-points, but not on the finest."]}, "run_times": {"relaxation_and_ground_state": ["The learned potential PET-MAD, first guess at the structure, which DFT may not use (20 atoms): 8 s on 4 vCPUs (AMD EPYC).", "r²SCAN single point, 31 runs (20 atoms): from 24 s (100 k-points, light settings) to 2.6 min (100 k-points, spin-polarised, light settings) on 4 vCPUs (Intel Xeon), summing to 43 min.", "r²SCAN single point, 39 runs (spin-polarised): from 21 s (20 atoms, 162 k-points, light settings) to 6.2 min (40 atoms, 392 k-points) on 16 vCPUs, summing to 58 min.", "r²SCAN relaxation, 3 runs: from 43 s (20 atoms, 784 k-points, 4 steps) to 2.7 min (40 atoms, 392 k-points, 4 steps) on 16 vCPUs (Intel Xeon), summing to 4.4 min.", "r²SCAN single point with band energies (20 atoms, 144 k-points, bands at 96 k-points): 39 s on 16 vCPUs (Intel Xeon).", "r²SCAN single point with density of states (20 atoms, 98 k-points, 784-point k-mesh for the density of states): 29 s on 16 vCPUs (Intel Xeon).", "r²SCAN+SOC single point with density of states (20 atoms, 98 k-points, 784-point k-mesh for the density of states): 92 s on 16 vCPUs (Intel Xeon).", "Together these used 20 vCPU-hours."]}}